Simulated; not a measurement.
{"formula": "V5WMn6", "space_group": "Cmmm", "property": "relaxed structure and formation energy", "method": {"name": "r²SCAN", "program": "dft", "known_error": "On magnetic metals in our tests, it missed measured formation enthalpies by 0.08 eV per atom and volumes by 2% on average. Its competing phases and elements may have used any of our builds. Put on one zero, their energies agreed within 0.13 meV per atom in nine of ten, but about one magnetic run in fifty ended in another state."}, "notes": ["A learned potential took the relaxation's first steps, and DFT finished it. No distortion of lower symmetry was looked for, except any that an order of spins or orbitals brings, so the crystal may be unstable against one.", "The values with spin–orbit coupling rest on a further run, with no atom moved and the spins started along c. All the others leave it out.", "The hull is built from a list of measured and predicted phases of these elements, in the same method. Most of those were relaxed by a learned potential and then loosely by DFT, which in a few left the potential's cell as it was.", "In our tests the cohesive energies of 22 transition metals missed by 0.4 eV per atom on average, and a compound carries its elements' errors in proportion.", "The states at the Fermi level are averaged over about 0.1 eV.", "A label such as V1 counts that element's sites, in the structure's order.", "The formation energy is relative to bcc V, bcc W and antiferromagnetic δ-Mn (lower in r²SCAN than its usual form).", "Our list of phases has no other structure of this formula, so none was compared.", "The magnetic orders were compared without spin–orbit coupling, which is strong on W, and can change which is lowest.", "r²SCAN can give a metal moments that are too large, or that the real one lacks, and can choose the wrong order.", "r²SCAN's large moments on V made several metals' volumes over 5% too large in our tests."], "values": {"formation_energy_eV_per_atom": -0.134, "energy_above_hull_meV_per_atom": 56, "cohesive_energy_eV_per_atom": 4.36, "band_gap_eV": 0.0, "states_at_fermi_level_per_eV_per_atom": 0.68, "unenhanced_sommerfeld_coefficient_mJ_per_K2_per_mol_of_atoms": 1.61, "density_g_per_cm3": 7.91, "volume_Å3_per_atom": 13.44, "magnetic_order": "ferrimagnetic", "kind_of_order_is_decided_in_this_method": true, "net_moment_μB_per_formula_unit": 2.19, "formation_energy_with_spin_orbit_eV_per_atom": -0.133, "band_gap_with_spin_orbit_eV": 0.0, "states_at_fermi_level_with_spin_orbit_per_eV_per_atom": 0.66, "dimensions_of_bonding": 3, "is_polar": false, "nearest_neighbours_Å": {"V–Mn": 2.59, "W–Mn": 2.59}, "neighbours": {"V1": "8 Mn at 2.59 Å, 2 W at 2.99 Å and 4 V at 2.99 Å", "V2": "8 Mn at 2.59 Å and 6 V (4 at 2.99 and 2 at 3.00 Å)", "V3": "8 Mn (2 at 2.59 and 6 at 2.60 Å), 4 V (2 at 2.98 and 2 at 2.99 Å) and 2 W at 3.00 Å", "W": "8 Mn (4 at 2.59 and 4 at 2.60 Å) and 6 V (2 at 2.99 and 4 at 3.00 Å)", "Mn1": "2 W at 2.59 Å, 6 V (4 at 2.59 and 2 at 2.60 Å) and 6 Mn (1 at 2.99 and 5 at 3.00 Å)", "Mn2": "7 V (5 at 2.59 and 2 at 2.60 Å), 1 W at 2.60 Å and 6 Mn at 2.98 to 3.01 Å"}, "lowest_mixture_of_other_formulas": [{"formula": "VMn", "space_group": "Pm-3m", "share_of_atoms": 0.619, "formation_energy_eV_per_atom": -0.224, "structure_is_from": "the Materials Project"}, {"formula": "VMn2", "space_group": "I4/mmm", "share_of_atoms": 0.286, "formation_energy_eV_per_atom": -0.161, "structure_is_by_analogy": true}, {"formula": "VW7", "space_group": "P4/mmm", "share_of_atoms": 0.095, "formation_energy_eV_per_atom": -0.056, "structure_is_from": "OQMD"}], "energy_above_that_mixture_meV_per_atom": 56}, "structure": {"cell": {"a": 4.237, "b": 12.713, "c": 5.987}, "sites": [["V", "2a", 0, 0, 0], ["V", "4i", 0, 0.3335, 0], ["V", "4j", 0, 0.3325, 0.5], ["W", "2d", 0, 0, 0.5], ["Mn", "4l", 0, 0.5, 0.2503], ["Mn", "8n", 0, 0.1668, 0.2489]], "relaxed_in": "r²SCAN", "before_relaxation": {"source": "a calculated one from the Alexandria database", "space_group": "Cmmm", "cell": {"a": 4.1, "b": 12.273, "c": 5.806}, "sites": [["V", "2a", 0, 0, 0], ["V", "4i", 0, 0.3329, 0], ["V", "4j", 0, 0.3314, 0.5], ["W", "2d", 0, 0, 0.5], ["Mn", "4l", 0, 0.5, 0.2454], ["Mn", "8n", 0, 0.1682, 0.2476]]}}, "run_times": {"relaxation_and_ground_state": ["The learned potential PET-OMat, first guess at the structure, which DFT may not use (12 atoms): 13 s on 4 vCPUs (AMD EPYC).", "r²SCAN single point (12 atoms, 72 k-points, spin-polarised): 77 s on 4 vCPUs (AMD EPYC).", "r²SCAN single point, 4 runs (12 atoms, 270 k-points, spin-polarised, light settings): 46 s to 6.0 min each on 16 vCPUs (AMD EPYC), summing to 14 min.", "r²SCAN relaxation, 3 runs: from 11 s (12 atoms, 216 k-points, 6 steps) to 37 s (24 atoms, 150 k-points, spin-polarised, 7 steps) on 16 vCPUs (AMD EPYC), summing to 83 s.", "r²SCAN single point, 2 runs (12 atoms): 14 s (270 k-points, light settings) and 36 s (576 k-points) on 4 vCPUs (AMD EPYC).", "r²SCAN single point, 83 runs (spin-polarised): from 7 s (12 atoms, 270 k-points, light settings) to 42 s (24 atoms, 160 k-points, light settings) on 16 vCPUs (AMD EPYC), summing to 25 min.", "r²SCAN single point with band energies (12 atoms, 540 k-points, bands at 244 k-points, spin-polarised): 31 s on 16 vCPUs (AMD EPYC).", "r²SCAN single point with density of states (12 atoms, 144 k-points, 1,152-point k-mesh for the density of states, spin-polarised): 22 s on 16 vCPUs (AMD EPYC).", "r²SCAN+SOC single point with density of states (12 atoms, 144 k-points, 1,152-point k-mesh for the density of states): 55 s on 16 vCPUs (AMD EPYC).", "Together these used 12 vCPU-hours."]}}